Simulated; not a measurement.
{"formula": "TlEu(CO3)2", "space_group": "C2/c", "property": "Bader charges", "method": {"name": "r²SCAN, with Bader's analysis of the density", "program": "our DFT code", "known_error": "In our tests on over 100 crystals, our DFT code's and VASP's mean charges of an element differed by 0.01 e in the median, and by about 0.3 e at most, in perchlorates, where our DFT code's match a calculation with all the electrons."}, "notes": ["A Bader charge is not an oxidation state: in a salt it's usually smaller, and in an alloy it also counts how the atoms share the space.", "Our own script averages the atoms' charges, and gives any maximum of the density on a bond between two like atoms of a non-metal or metalloid to those atoms.", "The values leave out spin–orbit coupling.", "The remaining notes are on the crystal's structure and ground state.", "r²SCAN puts Eu's filled 4f levels too high, which narrows the gap of a compound of divalent Eu or closes it, and its volume can be 5% too small. It also binds trivalent Eu too weakly, by about 0.6 eV for each Eu atom beyond its usual error, in our test against measurement.", "Beside the open 4f shell of trivalent Ce, Eu or Yb, the gap in r²SCAN usually opens at the 4f levels, and was 4 to 8 times too narrow in our tests on five oxides.", "r²SCAN can choose the wrong magnetic order, or give one to a crystal that really has none."], "caution": "The crystal's structure or ground state is in some doubt; see the notes after the results.", "values": {"mean_charges_e": {"Tl": 0.85, "Eu": 2.2, "C": 2.36, "O": -1.3}, "mean_basin_volumes_Å3": {"Tl": 28.3, "Eu": 15.1, "C": 3.1, "O": 15.1}}, "structure": {"cell": {"a": 8.921, "b": 9.531, "c": 7.111, "beta": 111.7}, "sites": [["Tl", "4e", 0, 0.1153, 0.25], ["Eu", "4e", 0, 0.5996, 0.25], ["C", "8f", 0.2315, 0.3825, 0.2562], ["O", "8f", 0.0888, 0.3858, 0.1113], ["O", "8f", 0.1712, 0.2166, 0.7295], ["O", "8f", 0.2361, 0.0157, 0.6167]], "relaxed_in": "r²SCAN", "starting_structure": "a guess, made by putting other elements into another crystal's structure, and relaxing or resizing it with learned potentials"}, "ground_state": {"method": "r²SCAN", "program": "our DFT code", "energy_above_hull_meV_per_atom": 0, "magnetic_order": "ferromagnetic"}, "notes_on_the_results": {"notes": ["The remaining notes are on the crystal's structure and ground state.", "Its Eu has a moment of about 6 μB, which marks it as trivalent, or nearly so. The real trivalent ion has no moment in its ground state, since its orbital moment, which is left out here, cancels its spin. r²SCAN also puts its one empty majority-spin 4f level at or just above the Fermi level, which closes any real gap or makes it far too narrow."]}, "run_times": {"this_property": ["Our DFT code, r²SCAN single point with Bader charges (20 atoms, 192 k-points, spin-polarised): 47 s on 16 vCPUs (AMD EPYC)."]}}